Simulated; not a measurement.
{"film": "amorphous GeS₂", "guest": "Pd", "charge": "0", "method": "Plane-wave PAW DFT in our DFT code, at Γ, in fixed periodic cells with one added atom of the guest. Many starts were proposed by a learned potential, and r²SCAN found every structure here, with a cutoff of 330 eV, coarse grids and a held total spin. Energies are single points at those structures, with a free spin and the program's search for lower electronic states, in r²SCAN, r²SCAN+rVV10 and PBEsol at 570 eV, and in HSE06 and DD-PBE0 at 510 eV. (The cutoffs are smooth, and the program's warnings quote their upper ends, 10% higher.) Another method may prefer another site, spin or path than r²SCAN's. DD-PBE0 is PBE0 with 1/ε∞ of exact exchange, here 0.23. A full shell with a wide gap was tested for a magnetic state only in r²SCAN. There is no spin–orbit coupling, and no thermal or zero-point term. A cell's highest filled and lowest empty Kohn–Sham levels are given where they lie at the guest, shifted for its images, which can put them outside the gap.", "cells": "The film is modelled by 6 periodic cells, with no surface, which were chosen from 10 for a low energy and a wide gap. First a learned NEP potential quenched them from the melt at a median rate of about 0.5 K/ps under 0.3 GPa, and the learned PET-MAD-S 1.6 annealed those. r²SCAN, in an earlier build of our DFT code, then aged each by keeping whichever of over 100 local disturbances lowered it, and r²SCAN+rVV10 relaxed it to zero stress. This record uses 2 of them. ", "check_against_measurements": "This film and charge haven't been checked. In the method's main check, which it missed, singly charged ions' barriers in SiO₂ and As₂Se₃ were about a quarter too low. Six looser comparisons were from 56% too low to 31% too high, and four disputed or doubtful measurements were missed by factors of 2 to 9.", "known_errors": "Cells' barriers scatter by a median 21% of their mean. A missed chain leaves a barrier too high, and a missed site too low. Searched twice as hard from another seed, 11 barriers under 2.8 eV moved by a mean of 7% (37% at worst). Higher ones are usually too high: 11 moved by a mean of 12% (39% at worst), mostly downwards. The RPA, at r²SCAN's structures, differed from 113 full shells' barriers by a mean of 4%, and VASP's r²SCAN from 14 barriers by 1%. In cells four times as large, 9 barriers at charge +1 moved by a mean of 1.4%, and 3 other saddles weren't found again. Real films have rarer and deeper traps, and other defects, than a few small cells do.", "film_alone": {"atoms_in_a_cell": {"Ge": 34, "S": 68}, "density_g_per_cm3": 2.77, "r²SCAN_permittivity_at_Γ_as_a_median_of_three_cells": {"static": 6.29, "optical": 4.33}, "flaws_summed_over_these_cells": {"Ge with 2 bonds": 3, "Ge with 3 bonds": 2}}, "definitions": "A cell's barrier is the highest top on the lowest chain of hops found that takes the guest from its lowest site to a site at least 10 Å away, and counts from the lowest site. The search, in r²SCAN, pulled the guest from the low sites in many directions, ran elastic bands between some of them, converged the saddles that mattered, and relaxed to both sides of each. The other methods were run only at the first site and r²SCAN's one or two highest tops, so they can miss their own highest. It's that atom's own barrier, with no field and no other defect. The charge is the whole cell's, and the barrier has no correction for its images. The film's strain energy is that of its atoms as they stand, with the guest taken away, over the untouched film. Its lasting change compares the last site with the first, each emptied and relaxed. Two of the film's atoms count as bonded up to 0.33 Å over their covalent radii's sum, unless both are Si, Ge, B or P and they share two or more N, O or C neighbours. A bond is listed as broken or made only if their distance also changes by over 0.5 Å, and a metal's contacts with metals, Si or Ge aren't listed.", "this_charge's_mean_energy_over_the_stablest_at_mid-gap_eV": {"r²SCAN": 0.0, "HSE06": 0.0}, "mean_barrier_eV": {"r²SCAN": 1.36, "r²SCAN+rVV10": 1.37, "PBEsol": 1.19, "HSE06": 1.27, "DD-PBE0": 1.27}, "methods_spread_percent_of_r²SCAN's": 13, "methods_agree_on_the_cells'_order": true, "rates": {"about": "log₁₀ of the rate a second of such a move, from each method's mean barrier, with an assumed prefactor of 10¹³ a second, no field, and the film and the charge unchanged. An error of 0.2 eV is 1.5 powers of ten at 400 °C.", "100 °C": {"r²SCAN": -5.4, "r²SCAN+rVV10": -5.5, "PBEsol": -3.1, "HSE06": -4.2, "DD-PBE0": -4.2, "r²SCAN's_slowest_and_fastest_cells": [-9.0, -1.8]}, "400 °C": {"r²SCAN": 2.8, "r²SCAN+rVV10": 2.7, "PBEsol": 4.1, "HSE06": 3.5, "DD-PBE0": 3.5, "r²SCAN's_slowest_and_fastest_cells": [0.8, 4.8]}}, "by_cell": {"cell 1": {"search": "290 pulls and 20 bands met 140 sites and 34 converged saddles, in 12,046 force calls, of which the last 3,847 gained little or nothing.", "barrier_eV": {"r²SCAN": 1.63, "r²SCAN+rVV10": 1.63, "PBEsol": 1.41, "HSE06": 1.66, "DD-PBE0": 1.67}, "r²SCAN": {"lowest_site": {"film's_bonds_changed": {"broken": {"Ge–S": 1}}, "neighbours_Å": "S 2.33, S 2.35, Ge 2.38, S 2.51", "guest's_Bader_charge_e": 0.18, "cell's_moment_μB": 0, "lowest_empty_level": {"share_on_the_guest": 0.21}, "film's_strain_energy_eV": 1.17, "atoms_within_3.6_Å_of_the_guest_xyz": "S -1.76 0.55 1.43; S 1.55 -0.72 -1.62; Ge -0.45 -2.34 0.03; S 1.40 2.05 0.37; S 1.25 -3.04 1.23"}, "highest_top": {"distance_from_the_lowest_site_Å": 5.8, "film's_bonds_changed_since_then": {"made": {"Ge–S": 1}}, "neighbours_Å": "Ge 2.38, S 2.47, S 2.50, S 2.53, S 2.76", "guest's_Bader_charge_e": 0.14, "cell's_moment_μB": 0, "highest_filled_level": {"share_on_the_guest": 0.53}, "film's_strain_energy_eV": 0.7, "atoms_within_3.6_Å_of_the_guest_xyz": "Ge 1.10 -1.99 0.72; S -0.41 -1.01 2.22; S 2.28 -0.63 -0.79; S -0.11 2.51 -0.31; S -0.54 -0.58 -2.64; S -3.04 0.85 0.22; Ge -0.46 2.36 -2.66"}, "hops": [{"top_eV": 1.61, "neighbours_at_the_top_Å": "S 2.48, S 2.54, S 2.57, S 2.66, Ge 2.75, S 2.81, Ge 3.17", "next_site_eV": 1.27, "neighbours_there_Å": "S 2.33, S 2.38, S 2.40, S 2.41", "guest_moves_Å": 1.8, "film's_largest_move_Å": 1.0}, {"top_eV": 1.57, "neighbours_at_the_top_Å": "S 2.38, S 2.54, S 2.57, S 2.62, S 2.82, Ge 2.86", "next_site_eV": 1.33, "neighbours_there_Å": "S 2.27, S 2.31, Ge 2.45", "guest_moves_Å": 1.6, "film's_largest_move_Å": 1.2, "lesser_sites_passed": 1}, {"top_eV": 1.63, "neighbours_at_the_top_Å": "Ge 2.38, S 2.47, S 2.50, S 2.53, S 2.76", "next_site_eV": 0.93, "neighbours_there_Å": "S 2.27, Ge 2.36, S 2.40, S 2.61", "guest_moves_Å": 4.6, "film's_largest_move_Å": 1.0, "lesser_sites_passed": 3}, {"top_eV": 1.49, "neighbours_at_the_top_Å": "S 2.24, Ge 2.33, S 2.72, S 2.85", "next_site_eV": 1.0, "neighbours_there_Å": "S 2.26, Ge 2.38, S 2.48, S 2.55", "guest_moves_Å": 2.2, "film's_largest_move_Å": 0.7}, {"top_eV": 1.34, "top_is": "a site with next to no barrier beside it", "neighbours_at_the_top_Å": "Ge 2.27, S 2.30, S 2.55, S 2.61", "next_site_eV": 1.34, "neighbours_there_Å": "Ge 2.27, S 2.30, S 2.55, S 2.61", "guest_moves_Å": 1.1, "film's_largest_move_Å": 0.9}], "film's_bonds_changed_at_the_end": {"broken": {"Ge–S": 1}, "made": {"Ge–S": 1}}, "lasting_change_in_the_film_eV": 0.0}}, "cell 2": {"search": "290 pulls and 11 bands met 161 sites and 34 converged saddles, in 12,238 force calls, of which the last 4,306 gained little or nothing.", "barrier_eV": {"r²SCAN": 1.1, "r²SCAN+rVV10": 1.11, "PBEsol": 0.98, "HSE06": 0.87, "DD-PBE0": 0.87}, "r²SCAN": {"lowest_site": {"film's_bonds_changed": "none", "neighbours_Å": "S 2.37, Ge 2.38, S 2.43, S 2.66", "guest's_Bader_charge_e": 0.15, "cell's_moment_μB": 0, "lowest_empty_level": {"share_on_the_guest": 0.28}, "film's_strain_energy_eV": 0.94, "atoms_within_3.6_Å_of_the_guest_xyz": "S -1.07 0.21 2.10; Ge 1.94 -0.55 1.26; S 1.24 0.41 -2.05; S -2.37 -1.00 -0.66; S 0.69 -3.22 -0.73; Ge -1.49 -3.02 -0.20"}, "highest_top": {"distance_from_the_lowest_site_Å": 4.4, "film's_bonds_changed_since_then": {"broken": {"Ge–S": 1}, "made": {"Ge–S": 1}}, "neighbours_Å": "S 2.37, S 2.40, S 2.60, Ge 2.87, S 2.88, Ge 2.98, Ge 3.08", "guest's_Bader_charge_e": 0.07, "cell's_moment_μB": 0, "highest_filled_level": {"share_on_the_guest": 0.54}, "film's_strain_energy_eV": -0.15, "atoms_within_3.6_Å_of_the_guest_xyz": "S -0.91 1.49 1.61; S 2.10 -0.03 -1.16; S -1.09 -2.34 -0.32; Ge 0.49 -0.50 -2.78; S -1.08 1.13 -2.42; Ge 1.21 2.31 1.44; Ge 0.31 -2.71 1.43; S -0.51 -1.37 3.00; S 1.36 3.16 -0.59"}, "hops": [{"top_eV": 0.7, "neighbours_at_the_top_Å": "S 2.30, S 2.41, Ge 2.48, S 2.52, Ge 2.88", "next_site_eV": 0.23, "neighbours_there_Å": "S 2.29, S 2.42, S 2.45, Ge 2.50, Ge 2.92", "guest_moves_Å": 2.9, "film's_largest_move_Å": 1.3, "lesser_sites_passed": 2}, {"top_eV": 0.79, "neighbours_at_the_top_Å": "S 2.28, S 2.37, Ge 2.45, Ge 2.85", "next_site_eV": 0.13, "neighbours_there_Å": "S 2.32, Ge 2.39, S 2.44, S 2.53", "guest_moves_Å": 2.2, "film's_largest_move_Å": 1.2, "lesser_sites_passed": 4}, {"top_eV": 0.97, "neighbours_at_the_top_Å": "Ge 2.30, S 2.45, S 2.50, S 2.54, S 2.91", "next_site_eV": 0.38, "neighbours_there_Å": "S 2.28, Ge 2.35, S 2.37, S 2.90", "guest_moves_Å": 2.4, "film's_largest_move_Å": 1.0, "lesser_sites_passed": 4}, {"top_eV": 1.1, "neighbours_at_the_top_Å": "S 2.37, S 2.40, S 2.60, Ge 2.87, S 2.88, Ge 2.98, Ge 3.08", "next_site_eV": 0.42, "neighbours_there_Å": "S 2.32, Ge 2.37, S 2.48, S 2.77", "guest_moves_Å": 2.1, "film's_largest_move_Å": 1.0, "lesser_sites_passed": 2}, {"top_eV": 0.92, "neighbours_at_the_top_Å": "Ge 2.36, S 2.42, S 2.71", "next_site_eV": 0.05, "neighbours_there_Å": "Ge 2.35, S 2.38, S 2.44, S 2.59", "guest_moves_Å": 3.4, "film's_largest_move_Å": 0.5, "lesser_sites_passed": 2}, {"top_eV": 0.8, "neighbours_at_the_top_Å": "S 2.29, S 2.37, S 2.39, S 2.46, Ge 3.14", "next_site_eV": 0.79, "neighbours_there_Å": "S 2.27, S 2.38, S 2.40, S 2.49", "guest_moves_Å": 1.5, "film's_largest_move_Å": 0.7}], "film's_bonds_changed_at_the_end": "none", "lasting_change_in_the_film_eV": 0.0}}}, "doubts": ["Some of these results are doubtful; see the notes after them."], "notes_on_the_results": {"doubts": ["At the lowest site in cell 1, the guest binds to or undoes a flaw of the cell's own (Ge with 2 bonds), which may hold some of the charge, and may be rarer in a real film.", "At the lowest site in cell 2, the guest binds to or undoes a flaw of the cell's own (Ge with 3 bonds), which may hold some of the charge, and may be rarer in a real film."]}, "run_times": ["further relaxations at one charge, in r²SCAN at the searches' cutoff, in our DFT code, 2 runs (103 atoms): 134 s each on one H100.", "a stretch of the search for hops, in r²SCAN at the searches' cutoff, in our DFT code, 2 runs (103 atoms): 1,687 to 1,758 s each on one H100.", "single points in r²SCAN, with the search for lower states, in our DFT code, 7 runs (102 to 103 atoms): 330 to 1,466 s each on 8 vCPUs (AMD EPYC 9755).", "single points in r²SCAN, then r²SCAN+rVV10, then PBEsol, with the search for lower states, in our DFT code, 6 runs (103 atoms): 391 to 981 s each on 8 vCPUs (AMD EPYC 9755).", "single points in HSE06, then DD-PBE0, with the search for lower states, in our DFT code, 6 runs (103 atoms): 39 to 48 s each on one H100.", "relaxations of the film with the guest taken out, in r²SCAN at the searches' cutoff, in our DFT code, 2 runs (102 atoms): 609 to 728 s each on 4 vCPUs (AMD EPYC 9755).", "bands that could complete a lower chain, in r²SCAN at the searches' cutoff, in our DFT code (103 atoms): 71 s on one H100."]}